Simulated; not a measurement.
{"formula": "C32H28Cl4CuN6O2", "space_group": "P-1", "property": "relaxed structure and formation energy", "method": {"name": "r²SCAN+rVV10", "program": "dft", "known_error": "On molecular and organic crystals with hydrogen in our tests, none with a Hubbard U, it put 14 formation energies 0.1 eV per atom below their measured enthalpies, and made volumes 5% too small, on average. Its competing phases and elements may have used any of our builds. Put on one zero, their energies agreed within 0.13 meV per atom in nine of ten, but about one magnetic run in fifty ended in another state."}, "notes": ["The hull is built from a list of measured and predicted phases of these elements, in the same method. Most of those were relaxed by a learned potential and then loosely by DFT, which in a few left the potential's cell as it was.", "In our tests the cohesive energies of 22 transition metals missed by 0.4 eV per atom on average, and a compound carries its elements' errors in proportion.", "The formation energy leaves out zero-point energy, which matters with so much hydrogen.", "The cohesive energy is relative to free atoms, and not to free molecules.", "An organic compound can lie far above the hull and still keep, since its bonds change only over high barriers.", "The groups are judged by their atoms' distances, and leave out bonds to metals.", "A label such as N1 counts that element's sites, in the structure's order.", "The formation energy is relative to N₂ molecules, H₂ molecules, fcc Cu, graphite, O₂ molecules and Cl₂ molecules.", "Our list of phases has no other structure of this formula, so none was compared.", "r²SCAN binds monovalent Cu in halides too weakly against divalent Cu and the metal, by 0.3 to 0.5 eV for each Cu atom in our tests against measurement. So it makes the real CuCl, CuBr and CuI unstable, and halides with less Cu too stable.", "Without a U, the gap in r²SCAN+rVV10 of a compound with moments on an open d shell can be several times too narrow.", "r²SCAN+rVV10 can choose the wrong magnetic order, or give one to a crystal that really has none."], "caution": "Some of these results are doubtful; see the notes after them.", "values": {"formation_energy_eV_per_atom": -0.07, "energy_above_hull_meV_per_atom": 300, "cohesive_energy_eV_per_atom": 4.95, "band_gap_eV": 1.52, "gap_is_direct": false, "least_direct_gap_eV": 1.75, "density_g_per_cm3": 1.59, "volume_Å3_per_atom": 10.53, "magnetic_order": "ferromagnetic", "kind_of_order_is_decided_in_this_method": false, "net_moment_μB_per_formula_unit": 1.0, "covalent_groups_of_non_metals_per_formula_unit": {"C16H14ClN3O": 2}, "dimensions_of_bonding": 0, "is_polar": false, "nearest_neighbours_Å": {"H–C": 1.08, "N–N": 1.31, "N–C": 1.35, "C–O": 1.36, "C–C": 1.37, "C–Cl": 1.74, "N–Cu": 1.96, "Cu–Cl": 2.28}, "neighbours": {"N1": "2 N at 1.31 and 1.33 Å (106° apart)", "N2": "1 N at 1.31 Å, 1 C at 1.36 Å (N–N–C 111°) and 1 Cu at 1.96 Å", "N3": "1 N at 1.33 Å and 2 C at 1.35 and 1.45 Å", "H1, H2, H3, H4, H5, H6, H7, H8, H9, H10, H11, H12, H13 and H14": "1 C at 1.08 to 1.10 Å", "Cu": "2 N at 1.96 Å (180° apart), 2 Cl at 2.28 Å and 2 O at 2.64 Å [CuN₂Cl₂ square]", "C1, C2, C5, C8, C11, C12, C13, C15 and C16": "1 H at 1.08 to 1.09 Å and 2 C at 1.39 to 1.40 Å (C–C–C 119 to 121°)", "C3": "2 H at 1.09 Å (109° apart), 1 N at 1.45 Å and 1 C at 1.51 Å (N–C–C 114°)", "C4": "1 O at 1.36 Å and 2 C at 1.39 and 1.40 Å", "C6": "1 N at 1.36 Å and 2 C at 1.37 and 1.48 Å", "C7": "1 H at 1.08 Å, 1 N at 1.35 Å and 1 C at 1.37 Å (N–C–C 105°)", "C9": "3 C (1 at 1.39, 1 at 1.40 and 1 at 1.51 Å)", "C10": "2 H at 1.09 and 1.10 Å (109° apart), 1 O at 1.43 Å and 1 C at 1.48 Å (O–C–C 106°)", "C14": "2 C at 1.39 Å (121° apart) and 1 Cl at 1.74 Å", "O": "2 C at 1.36 and 1.43 Å (118° apart) and 1 Cu at 2.64 Å", "Cl1": "1 C at 1.74 Å", "Cl2": "1 Cu at 2.28 Å"}, "shortest_distances_of_other_pairs_Å": {"Cu–C": 2.93}, "lowest_mixture_of_other_formulas": [{"formula": "C", "share_of_atoms": 0.431}, {"formula": "NH4Cl", "space_group": "P-43m", "share_of_atoms": 0.329, "formation_energy_eV_per_atom": -0.706, "structure_is_from": "the Materials Project"}, {"formula": "NH3·H2O", "space_group": "Pbca", "share_of_atoms": 0.192, "formation_energy_eV_per_atom": -0.675}, {"formula": "CH4", "space_group": "I-43m", "share_of_atoms": 0.034, "formation_energy_eV_per_atom": -0.258, "structure_is_from": "the Materials Project"}, {"formula": "Cu", "share_of_atoms": 0.014}], "energy_above_that_mixture_meV_per_atom": 300}, "structure": {"cell": {"a": 7.015, "b": 8.255, "c": 14.151, "alpha": 73.52, "beta": 80.69, "gamma": 80.25}, "sites": [["N", "2i", 0.0663, 0.2282, 0.112], ["N", "2i", 0.1143, 0.1772, 0.031], ["N", "2i", 0.1524, 0.3668, 0.0966], ["H", "2i", -0.0037, 0.4216, 0.2218], ["H", "2i", 0.0795, 0.9283, 0.4103], ["H", "2i", 0.1065, 0.8828, 0.2418], ["H", "2i", 0.1126, 0.5905, 0.1384], ["H", "2i", 0.1464, 0.5586, 0.3334], ["H", "2i", 0.2346, 0.0952, 0.4791], ["H", "2i", 0.2382, 0.7933, 0.7502], ["H", "2i", 0.328, 0.5182, 0.979], ["H", "2i", 0.3639, 0.3584, 0.8141], ["H", "2i", 0.4328, 0.1413, 0.8779], ["H", "2i", 0.4194, 0.5151, 0.4312], ["H", "2i", 0.4948, 0.1945, 0.7074], ["H", "2i", 0.521, 0.1494, 0.5411], ["H", "2i", 0.4907, 0.25, 0.1521], ["Cu", "1a", 0, 0, 0], ["C", "2i", 0.0289, 0.1253, 0.7088], ["C", "2i", 0.0459, 0.0999, 0.615], ["C", "2i", 0.1307, 0.4539, 0.1742], ["C", "2i", 0.1897, 0.1629, 0.7414], ["C", "2i", 0.2222, 0.111, 0.5534], ["C", "2i", 0.2311, 0.2809, 0.9635], ["C", "2i", 0.2545, 0.4062, 0.0054], ["C", "2i", 0.2814, 0.4824, 0.3144], ["C", "2i", 0.2998, 0.4108, 0.2345], ["C", "2i", 0.3119, 0.2451, 0.8669], ["C", "2i", 0.3684, 0.1688, 0.682], ["C", "2i", 0.3826, 0.1431, 0.5879], ["C", "2i", 0.3723, 0.7153, 0.7323], ["C", "2i", 0.3924, 0.6382, 0.6555], ["C", "2i", 0.4345, 0.4585, 0.3697], ["C", "2i", 0.4722, 0.31, 0.2126], ["O", "2i", 0.1562, 0.1945, 0.8326], ["Cl", "2i", 0.1966, 0.6603, 0.5889], ["Cl", "2i", 0.2929, 0.8302, 0.0091]], "relaxed_in": "r²SCAN+rVV10", "before_relaxation": {"source": "a measured one from the Crystallography Open Database", "space_group": "P-1", "cell": {"a": 7.171, "b": 8.395, "c": 14.371, "alpha": 75.14, "beta": 81.28, "gamma": 79.86}, "sites": [["N", "2i", 0.0705, 0.2284, 0.1108], ["N", "2i", 0.1173, 0.1757, 0.0306], ["N", "2i", 0.1559, 0.3624, 0.0971], ["H", "2i", 0.0209, 0.4246, 0.2179], ["H", "2i", 0.0564, 0.9198, 0.4038], ["H", "2i", 0.0845, 0.8791, 0.2473], ["H", "2i", 0.1159, 0.57, 0.146], ["H", "2i", 0.1694, 0.5413, 0.3294], ["H", "2i", 0.2227, 0.1009, 0.4971], ["H", "2i", 0.2604, 0.7744, 0.7513], ["H", "2i", 0.3223, 0.4858, 0.9819], ["H", "2i", 0.3538, 0.3369, 0.8269], ["H", "2i", 0.4171, 0.1495, 0.8789], ["H", "2i", 0.4204, 0.4996, 0.4206], ["H", "2i", 0.4668, 0.189, 0.7079], ["H", "2i", 0.4854, 0.1463, 0.5527], ["H", "2i", 0.4858, 0.2659, 0.1571], ["Cu", "1a", 0, 0, 0], ["C", "2i", 0.03, 0.1277, 0.7127], ["C", "2i", 0.048, 0.1037, 0.6188], ["C", "2i", 0.1344, 0.4511, 0.1744], ["C", "2i", 0.1897, 0.1621, 0.7439], ["C", "2i", 0.2151, 0.114, 0.56], ["C", "2i", 0.23, 0.2749, 0.9661], ["C", "2i", 0.2536, 0.3975, 0.0086], ["C", "2i", 0.284, 0.4783, 0.3126], ["C", "2i", 0.3033, 0.4091, 0.2325], ["C", "2i", 0.3104, 0.2388, 0.8712], ["C", "2i", 0.3602, 0.1684, 0.6857], ["C", "2i", 0.3706, 0.1431, 0.5927], ["C", "2i", 0.3749, 0.7103, 0.7357], ["C", "2i", 0.3969, 0.6384, 0.6588], ["C", "2i", 0.4338, 0.454, 0.367], ["C", "2i", 0.4726, 0.3143, 0.2096], ["O", "2i", 0.1587, 0.1906, 0.8356], ["Cl", "2i", 0.2055, 0.6607, 0.5916], ["Cl", "2i", 0.2818, 0.8277, 0.0121]]}}, "measured": ["Measured at an unlisted temperature: a = 7.171 Å, b = 8.395 Å, c = 14.371 Å, α = 75.14°, β = 81.28° and γ = 79.86° (Mendoza-Espinosa et al., Dalton transactions, 2014; COD 7029762). The relaxed volume is 6.0% smaller. In the measured cell, the relaxed fractional coordinates put every atom but H within 0.11 Å of its measured place, and every H within 0.29 Å. A measured place of H is often rough, above all where it was found with X-rays, which hardly see H and put it too near the atom that it is bonded to."], "notes_on_the_results": {"notes": ["DFT reaches this structure both by itself and after a learned potential has taken the relaxation's first steps. No distortion of lower symmetry was looked for, except any that an order of spins or orbitals brings, so the crystal may be unstable against one.", "Another state ties with parallel spins, which are shown by convention.", "Its volume ends 6% smaller than in the measured structure from which it began. The calculation leaves out thermal and zero-point expansion.", "The strongest bonds, judged by their lengths, form separate CuC₃₂O₂N₆H₂₈Cl₄ groups, and the shortest contact between those is H–H at 2.34 Å. Between atoms other than H it is C–O at 3.23 Å.", "The magnetic order is undecided, since the lowest states are too close to rank with confidence. The spins lie 7.0 Å or more apart and hardly couple, so they would be paramagnetic at all but the lowest temperatures.", "The gap depends on the order: in r²SCAN+rVV10 and on the same k-points, another state, with opposed spins and no net moment, has a gap that is 0.08 eV wider.", "The band gap runs from the top of the valence bands at the zone-boundary point k = (0.5, 0, 0.5) in the majority spin to the bottom of the conduction bands at the zone-boundary point k = (0, 0.5, 0.5) in the other. The least direct gap within one spin lies at the zone-boundary point k = (0, 0.5, 0.5). Here k is in the reciprocal axes of the conventional cell."]}, "run_times": {"relaxation_and_ground_state": ["The learned potential PET-MAD, first guess at the structure, which DFT may not use (73 atoms): 59 s on 4 vCPUs (AMD EPYC).", "r²SCAN+rVV10 single point, 17 runs: from 9 s (73 atoms, 12 k-points, light settings) to 44 s (73 atoms, 18 k-points, spin-polarised) on 16 vCPUs, summing to 6.0 min.", "r²SCAN+rVV10 relaxation, 4 runs (spin-polarised): from 67 s (73 atoms, 18 k-points, 14 steps) to 2.4 min (73 atoms, 12 k-points, 15 steps) on 16 vCPUs, summing to 6.3 min.", "r²SCAN+rVV10 single point with band energies, 3 runs (73 atoms, 64 k-points, spin-polarised): from 59 s (bands at 30 k-points) to 5.3 min (bands at 95 k-points) on 16 vCPUs, summing to 8.8 min.", "Together these used 5.7 vCPU-hours."]}}